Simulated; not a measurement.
{"formula": "Rb2NpS2Cl2", "space_group": "I4/mmm", "property": "Mössbauer parameters", "of": {"nucleus": "237Np"}, "method": {"name": "r²SCAN+rVV10", "program": "dft", "known_error": "In our tests its isomer shifts missed 6 measured ones by 6 mm/s on average, of a range of 92."}, "notes": ["The parameters are for atoms at rest. They are calculated with harder PAW data than usual. Velocities are for the γ ray of 59.54 keV. The coupling is eQVzz, for the ground level's tabulated quadrupole moment Q of +3886 mb (Stone, IAEA, INDC(NDS)-0833, 2021).", "The isomer shift is against NpAl₂, from the density at the nucleus by a straight line that is fitted to the measured shifts of 6 sites. So few sites, of which only one is in a metal, make the known error itself unsure. The one of Np(VI) was missed by 16 mm/s when it was left out of the fit. We haven't compared this nucleus's calculated couplings with measured ones.", "Spin–orbit coupling is left out, which can move the gradients at and beside Np. In our tests it moved some heavy elements' by next to nothing, and Bi's in Bi₂Se₃ by over half.", "The gradients are those of the magnetic state, whose order, uneven filling of the orbitals or slight distortion can give a site a gradient or an asymmetry that the structure's symmetry forbids.", "The remaining notes are on the crystal's structure and ground state.", "A partly filled 5f shell has several states in r²SCAN, and a calculation can end in one that is up to 0.1 eV per atom above the lowest, with another gap and another ranking of the magnetic orders.", "The ground state's moments on neptunium are the spins alone, without the orbital moments that spin–orbit coupling brings. The real moments on neptunium, and their order, may be quite different, or they may vanish.", "r²SCAN puts the filled 5f levels of neptunium too high and the empty ones too low, so the real gap may be much wider than r²SCAN's.", "r²SCAN+rVV10 can choose the wrong magnetic order, or give one to a crystal that really has none."], "structure": {"cell": {"a": 5.238, "c": 16.474}, "sites": [["Rb", "4e", 0, 0, 0.3624], ["Np", "2a", 0, 0, 0], ["S", "4c", 0, 0.5, 0], ["Cl", "4e", 0, 0, 0.1651]], "relaxed_in": "r²SCAN+rVV10", "starting_structure": "a calculated one from the Alexandria database"}, "values": {"sites": {"Np": {"isomer_shift_mm_per_s": -4, "quadrupole_coupling_mm_per_s": null}}}, "ground_state": {"method": "r²SCAN+rVV10", "program": "dft", "energy_above_hull_meV_per_atom": null, "magnetic_order": "antiferromagnetic"}, "notes_on_the_results": {"notes": ["At Np the calculation gives a quadrupole coupling eQVzz of +25.95 mm/s, from Vzz = +13.3 along c (towards a neighbouring Cl) and η = 0, with Vzz in 10²¹ V/m².", "No quadrupole coupling is given as a value, since the f shell may be partly filled, and this calculation can't be relied on for which of its orbitals are filled.", "No hyperfine field is given, since at Np it usually comes mostly from the 5f electrons' orbital moment, which needs spin–orbit coupling.", "The remaining notes are on the crystal's structure and ground state.", "The f electrons can settle in several states here, and a plain start needn't reach the lowest. So after a first relaxation and search of the magnetic orders, the DFT code searched for it, on coarse settings and with no symmetry imposed. The r²SCAN+rVV10 structure and order were then found again, starting from that search's orbitals. A lower state may still exist, as in a larger cell. The crystal isn't compared with competing phases, since their orbitals weren't searched in that way. The ground state wasn't run with spin–orbit coupling, since such a run can't be started from chosen orbitals here."]}, "run_times": {"this_property": ["r²SCAN+rVV10 single point with electric field gradients (14 atoms, 128 k-points, spin-polarised, 800 eV cutoff): 2.1 min on 16 vCPUs (Intel Xeon)."]}}